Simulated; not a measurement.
{"formula": "Y4CSe", "space_group": "P2/m", "property": "relaxed structure and formation energy", "method": {"name": "r²SCAN", "program": "dft", "known_error": "On layered and molecular crystals in our tests, it missed measured formation enthalpies by 0.09 eV per atom on average, and without dispersion forces made volumes 4% too large. Its competing phases and elements may have used any of our builds. Put on one zero, their energies agreed within 0.13 meV per atom in nine of ten, but about one magnetic run in fifty ended in another state."}, "notes": ["A learned potential took the relaxation's first steps, and DFT finished it. No distortion of lower symmetry was looked for, except any that an order of spins or orbitals brings, so the crystal may be unstable against one.", "The hull is built from a list of measured and predicted phases of these elements, in the same method. Most of those were relaxed by a learned potential and then loosely by DFT, which in a few left the potential's cell as it was.", "In our tests the cohesive energies of 22 transition metals missed by 0.4 eV per atom on average, and a compound carries its elements' errors in proportion.", "The states at the Fermi level are averaged over about 0.1 eV.", "A label such as Y1 counts that element's sites, in the structure's order.", "The formation energy is relative to hcp Y (ferromagnetic in r²SCAN, unlike the real metal; the moments lower that metal by about 40 meV per Y atom), graphite and trigonal Se.", "Our list of phases has no other structure of this formula, so none was compared."], "caution": "Some of these results are doubtful; see the notes after them.", "structure": {"cell": {"a": 6.424, "b": 3.771, "c": 6.757, "beta": 106.87}, "sites": [["Y", "2m", 0.2446, 0, 0.7801], ["Y", "2n", 0.2314, 0.5, 0.2], ["C", "1a", 0, 0, 0], ["Se", "1f", 0, 0.5, 0.5]], "relaxed_in": "r²SCAN", "before_relaxation": {"source": "a calculated one from the Alexandria database", "space_group": "P2/m", "cell": {"a": 6.456, "b": 3.766, "c": 6.784, "beta": 108.73}, "sites": [["Y", "2m", 0.2458, 0, 0.7857], ["Y", "2n", 0.233, 0.5, 0.2089], ["C", "1a", 0, 0, 0], ["Se", "1f", 0, 0.5, 0.5]]}}, "values": {"formation_energy_eV_per_atom": -0.853, "energy_above_hull_meV_per_atom": 87, "cohesive_energy_eV_per_atom": 5.29, "band_gap_eV": 0.0, "states_at_fermi_level_per_eV_per_atom": 0.49, "unenhanced_sommerfeld_coefficient_mJ_per_K2_per_mol_of_atoms": 1.16, "density_g_per_cm3": 4.73, "volume_Å3_per_atom": 26.11, "magnetic_order": "antiferromagnetic", "kind_of_order_is_decided_in_this_method": true, "net_moment_μB_per_formula_unit": 0.0, "dimensions_of_bonding": 2, "is_polar": false, "nearest_neighbours_Å": {"Y–C": 2.46, "Y–Se": 2.81}, "neighbours": {"Y1": "1 C at 2.46 Å, 2 Se at 2.81 Å and 9 Y at 3.43 to 3.83 Å", "Y2": "2 C at 2.53 Å (96° apart), 1 Se at 2.84 Å and 5 Y (1 at 3.39, 2 at 3.43 and 2 at 3.63 Å)", "C": "6 Y (2 at 2.46 and 4 at 2.53 Å) [CY₆ octahedron, angles 84 to 96°]", "Se": "6 Y (4 at 2.81 and 2 at 2.84 Å) [SeY₆ octahedron, angles 80 to 100°]"}, "lowest_mixture_of_other_formulas": [{"formula": "Y2CSe", "space_group": "R-3m", "share_of_atoms": 0.667, "formation_energy_eV_per_atom": -1.41, "structure_is_from": "Alexandria"}, {"formula": "Y", "share_of_atoms": 0.333}], "energy_above_that_mixture_meV_per_atom": 87}, "notes_on_the_results": {"notes": ["Through its 1 C and 2 Se, Y1 shares edges with 3 Y, and corners with 9 Y (Y–C/Se–Y 84 to 180°). Through its 2 C and 1 Se, Y2 shares edges with 3 Y, and corners with 9 Y (Y–C/Se–Y 87 to 180°).", "The strongest bonds, judged by their lengths, form layers, and the shortest contact between those is Y–Y at 3.73 Å.", "Only some starts reach its moments, and DFT often gives such a metal moments that the real one lacks, so this one's may not be real."]}, "run_times": {"relaxation_and_ground_state": ["The learned potential PET-MAD, first guess at the structure, which DFT may not use (6 atoms): 9 s on 4 vCPUs (AMD EPYC).", "r²SCAN single point, 9 runs (6 atoms): from 14 s (240 k-points, light settings) to 53 s (240 k-points, spin-polarised, light settings) on 4 vCPUs (Intel Xeon), summing to 4.8 min.", "r²SCAN single point, 5 runs (spin-polarised): from 7 s (12 atoms, 120 k-points, light settings) to 39 s (6 atoms, 560 k-points) on 16 vCPUs, summing to 1.7 min.", "r²SCAN relaxation, 4 runs: from 11 s (6 atoms, 240 k-points, spin-polarised, 6 steps) to 45 s (12 atoms, 120 k-points, spin-polarised, 6 steps) on 16 vCPUs, summing to 84 s.", "r²SCAN single point with band energies (12 atoms, 280 k-points, bands at 216 k-points, spin-polarised): 23 s on 16 vCPUs (AMD EPYC).", "Together these used 76 vCPU-minutes."]}}